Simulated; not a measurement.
{"formula": "NH4FeBr3", "space_group": "P1", "property": "relaxed structure and formation energy", "method": {"name": "r²SCAN+U+rVV10 (U = 2.5 eV on Fe)", "program": "dft", "known_error": "On molecular and organic crystals with hydrogen in our tests, none with a Hubbard U, it put 14 formation energies 0.1 eV per atom below their measured enthalpies, and made volumes 5% too small, on average. Its competing phases and elements may have used any of our builds. Put on one zero, their energies agreed within 0.13 meV per atom in nine of ten, but about one magnetic run in fifty ended in another state."}, "notes": ["A learned potential took the relaxation's first steps, and DFT finished it. No distortion of lower symmetry was looked for, except any that an order of spins or orbitals brings, so the crystal may be unstable against one.", "The hull is built from a list of measured and predicted phases of these elements, in the same method. Most of those were relaxed by a learned potential and then loosely by DFT, which in a few left the potential's cell as it was.", "The energies of the metals with a U, and of O₂, F₂ and Cl₂, each have a shift that is fitted to measured formation enthalpies.", "The formation energy leaves out zero-point energy, which matters with so much hydrogen, and in our tests those of compounds rich in N–H bonds lay 0.06 to 0.19 eV per atom below their measured enthalpies.", "A label such as N1 counts that element's sites, in the structure's order.", "Its gap is called direct or indirect in the zone of the magnetic cell, which is twice as large as the crystal's primitive cell and folds its bands.", "In our tests on five chlorides and bromides, the gap in r²SCAN with a U was up to 1.5 eV too narrow.", "r²SCAN+U+rVV10 can choose the wrong magnetic order, or give one to a crystal that really has none.", "With a U, an order of the d orbitals can distort a crystal far more than it really does."], "caution": "Some of these results are doubtful; see the notes after them.", "structure": {"cell": {"a": 6.373, "b": 7.269, "c": 7.359, "alpha": 60.9, "beta": 85.46, "gamma": 83.7}, "sites": [["N", "1a", 0, 0, 0], ["N", "1a", 0.4675, 0.6527, 0.7014], ["H", "1a", 0.0056, 0.1304, 0.8542], ["H", "1a", 0.1313, 0.9839, 0.0795], ["H", "1a", 0.3206, 0.6157, 0.7711], ["H", "1a", 0.4704, 0.6623, 0.5568], ["H", "1a", 0.4975, 0.796, 0.6871], ["H", "1a", 0.5767, 0.5361, 0.7935], ["H", "1a", 0.868, 0.0213, 0.0796], ["H", "1a", 0.9936, 0.8648, 0.9881], ["Fe", "1a", 0.2465, 0.326, 0.3556], ["Fe", "1a", 0.7477, 0.3227, 0.3572], ["Br", "1a", 0.0045, 0.5195, 0.0212], ["Br", "1a", 0.0393, 0.0006, 0.4798], ["Br", "1a", 0.4572, 0.6535, 0.226], ["Br", "1a", 0.4917, 0.1315, 0.684], ["Br", "1a", 0.5459, 0.185, 0.1629], ["Br", "1a", 0.9493, 0.4705, 0.5417]], "relaxed_in": "r²SCAN+U+rVV10 (U = 2.5 eV on Fe)", "before_relaxation": {"source": "a calculated one from the Materials Project", "space_group": "P6_3", "cell": {"a": 7.493, "c": 6.142}, "sites": [["N", "2b", "1/3", "2/3", 0], ["H", "2b", "1/3", "2/3", 0.1686], ["H", "6c", 0.2004, 0.5343, 0.9489], ["Fe", "2a", 0, 0, 0.2274], ["Br", "6c", 0.1207, 0.7965, 0.4752]]}}, "values": {"formation_energy_eV_per_atom": -0.674, "energy_above_hull_meV_per_atom": 5, "band_gap_eV": 3.17, "gap_is_direct": true, "least_direct_gap_eV": 3.17, "density_g_per_cm3": 3.52, "volume_Å3_per_atom": 16.44, "magnetic_order": "antiferromagnetic", "kind_of_order_is_decided_in_this_method": true, "net_moment_μB_per_formula_unit": 0.0, "dimensions_of_bonding": 1, "is_polar": true, "nearest_neighbours_Å": {"N–H": 1.02, "H–Br": 2.39, "Fe–Br": 2.56}, "neighbours": {"N1 and N2": "4 H at 1.02 to 1.03 Å", "H1, H4, H5, H7 and H8": "1 N at 1.03 Å, facing 1 Br at 2.39 to 2.47 Å (N–H···Br 161 to 174°)", "H2": "1 N at 1.02 Å, facing 1 Br at 2.83 Å (N–H···Br 129°)", "H3 and H6": "1 N at 1.02 to 1.03 Å, facing 1 Br at 2.53 to 2.69 Å (N–H···Br 133 to 165°)", "Fe1 and Fe2": "6 Br at 2.56 to 2.70 Å [FeBr₆ octahedron, angles 86 to 95°]", "Br1, Br3, Br4, Br5 and Br6": "1 H at 2.39 to 2.47 Å (bonded to another atom) and 2 Fe at 2.58 to 2.70 Å (Fe–Br–Fe 73 to 75°)", "Br2": "2 Fe at 2.56 and 2.65 Å (75° apart)"}, "shortest_distances_of_other_pairs_Å": {"Fe–Fe": 3.18}, "lowest_mixture_of_other_formulas": [{"formula": "NH4Br", "space_group": "P-43m", "share_of_atoms": 0.667, "formation_energy_eV_per_atom": -0.6, "structure_is_from": "the Materials Project"}, {"formula": "FeBr2", "space_group": "P-3m1", "share_of_atoms": 0.333, "formation_energy_eV_per_atom": -0.838, "structure_is_from": "the Materials Project"}], "energy_above_that_mixture_meV_per_atom": 5}, "notes_on_the_results": {"notes": ["The crystal's relaxation began in space group P6_3 with 18 atoms in the primitive cell, and didn't keep that symmetry.", "Through its 6 Br, each Fe shares faces with 2 Fe. That count leaves out N.", "The strongest bonds, judged by their lengths, form chains and separate NH₄ groups, and the shortest contact between those is H–Br at 2.39 Å. Between atoms other than H it is N–Br at 3.42 Å.", "The formation energy is relative to N₂ molecules, H₂ molecules, Fe's fitted energy and solid Br₂.", "No other structure of this formula was found to lie lower.", "Occupations of the d shells' natural orbitals, out of 1 for each spin, with U = 2.5 eV on Fe: Fe1, majority 1.00 × 5 and minority 0.99, 0.17, 0.09, 0.03 × 2; Fe2, majority 1.00 × 5 and minority 0.99, 0.16, 0.09, 0.03 × 2.", "The electrons with a U may settle in several states, and this is the lowest that a search found in this cell. The orbitals with a U have less symmetry than the starting structure, and the atoms were free to follow."]}, "run_times": {"relaxation_and_ground_state": ["r²SCAN+U+rVV10 single point (18 atoms, 36 k-points, spin-polarised): 40 s on 4 vCPUs (AMD EPYC).", "r²SCAN+U+rVV10 search for the lowest filling of the orbitals, 2 runs (18 atoms, spin-polarised, light settings): 4.7 min (12 k-points) and 5.0 min (8 k-points) on 4 vCPUs (AMD EPYC).", "r²SCAN+U+rVV10 search for the lowest filling of the orbitals (36 atoms, 6 k-points, spin-polarised, light settings): 1.8 min on 16 vCPUs (AMD EPYC).", "r²SCAN+U+rVV10 single point, 2 runs (18 atoms, 36 k-points): 11 s (light settings) and 49 s (spin-polarised) on 4 vCPUs (AMD EPYC).", "r²SCAN+U+rVV10 single point, 27 runs (spin-polarised): from 14 s (18 atoms, 36 k-points, light settings) to 31 s (36 atoms, 18 k-points, light settings) on 16 vCPUs (AMD EPYC), summing to 11 min.", "r²SCAN+U+rVV10 relaxation, 9 runs (spin-polarised): from 25 s (18 atoms, 36 k-points, 2 steps) to 2.9 min (18 atoms, 36 k-points, 19 steps) on 16 vCPUs (AMD EPYC), summing to 14 min.", "r²SCAN+U+rVV10 single point with band energies, 2 runs (36 atoms, 84 k-points, spin-polarised): 76 s (bands at 38 k-points) and 96 s (bands at 71 k-points) on 16 vCPUs (AMD EPYC).", "Together these used 8.7 vCPU-hours."]}}